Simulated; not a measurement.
{"formula": "GdMoO5", "space_group": "P2_1/c", "property": "electric field gradients and quadrupole couplings", "method": {"name": "r²SCAN", "program": "dft", "known_error": "In our tests on 74 crystals, none a known magnet or with a U, 83 quadrupole couplings lay typically 10% from the measured ones, but small ones can be far off, and in four salts with nearly degenerate d orbitals Fe's Mössbauer splittings were mostly 1.6 to 3 times too large."}, "notes": ["The gradients are for atoms at rest. Vzz is the tensor's principal value of largest size. A coupling is the size of eQVzz/h, for the isotope's tabulated quadrupole moment Q (Stone, IAEA, INDC(NDS)-0833, 2021). A site's number counts its element's sites in the structure's order.", "Spin–orbit coupling is left out, which can move the gradients at and beside Gd. In our tests it moved some heavy elements' by next to nothing, and Bi's in Bi₂Se₃ by over half.", "The gradient at Gd is less sure than the known error says: in our tests on three metals, Gd's was 0.4 to 1.6 times the measured one.", "The gradients are those of the magnetic state, whose order, uneven filling of the orbitals or slight distortion can give a site a gradient or an asymmetry that the structure's symmetry forbids. Where it makes a site's atoms differ, the largest is given. An NQR line leaves out the hyperfine field of that order, which would split it.", "The remaining notes are on the crystal's structure and ground state.", "The gap in r²SCAN is typically 20 to 30% too narrow, by our tests.", "r²SCAN can choose the wrong magnetic order, or give one to a crystal that really has none."], "caution": "Some of these results are doubtful; see the notes after them.", "structure": {"cell": {"a": 5.324, "b": 12.596, "c": 6.927, "beta": 116.42}, "sites": [["Gd", "4e", 0.1575, 0.0612, 0.2839], ["Mo", "4e", 0.4176, 0.1361, 0.8554], ["O", "4e", 0.0455, 0.5549, 0.9884], ["O", "4e", 0.2101, 0.0578, 0.9551], ["O", "4e", 0.2693, 0.6596, 0.419], ["O", "4e", 0.2722, 0.2389, 0.2659], ["O", "4e", 0.4845, 0.5771, 0.8392]], "relaxed_in": "r²SCAN", "starting_structure": "a calculated one from the Alexandria database"}, "values": {"sites": {"Gd": {"Vzz_1e21_V_per_m2": -14.5, "asymmetry": 0.93, "isotope": "155Gd", "quadrupole_coupling_size_MHz": 446, "highest_NQR_line_MHz": 253}, "Mo": {"Vzz_1e21_V_per_m2": -7.22, "asymmetry": 0.67, "isotope": "95Mo", "quadrupole_coupling_size_MHz": 3.84, "highest_NQR_line_MHz": 1.07}, "O1": {"Vzz_1e21_V_per_m2": 29.1, "asymmetry": 0.18, "Vzz_axis": "towards a neighbouring O", "isotope": "17O", "quadrupole_coupling_size_MHz": 18.0, "highest_NQR_line_MHz": 5.36}, "O2": {"Vzz_1e21_V_per_m2": 3.5, "asymmetry": 0.3, "Vzz_axis": "towards a neighbouring Mo", "isotope": "17O", "quadrupole_coupling_size_MHz": 2.17, "highest_NQR_line_MHz": 0.638}, "O3": {"Vzz_1e21_V_per_m2": -1.71, "asymmetry": 0.59, "Vzz_axis": "at 71° to its shortest bond (to Mo)", "isotope": "17O", "quadrupole_coupling_size_MHz": 1.06, "highest_NQR_line_MHz": 0.299}, "O4": {"Vzz_1e21_V_per_m2": 2.3, "asymmetry": 0.6, "Vzz_axis": "towards a neighbouring Mo", "isotope": "17O", "quadrupole_coupling_size_MHz": 1.43, "highest_NQR_line_MHz": 0.403}, "O5": {"Vzz_1e21_V_per_m2": 3.27, "asymmetry": 0.47, "Vzz_axis": "towards a neighbouring Mo", "isotope": "17O", "quadrupole_coupling_size_MHz": 2.03, "highest_NQR_line_MHz": 0.584}}}, "ground_state": {"method": "r²SCAN", "program": "dft", "energy_above_hull_meV_per_atom": 53, "magnetic_order": "antiferromagnetic", "kind_of_order_is_decided_in_this_method": false}, "notes_on_the_results": {"notes": ["By Löwdin's projections, O1's p orbital along the axis of Vzz holds 1.04 electrons, and the two across it 1.78 each on average; O2's p orbital along the axis of Vzz holds 1.56 electrons, and the two across it 1.68 each on average; O5's p orbital along the axis of Vzz holds 1.54 electrons, and the two across it 1.66 each on average. These counts move charge from anions to cations, so they compare only between sites with like neighbours, and to about 0.03 electron. In our tests such counts followed large changes of a gradient, but not always those of about 10%.", "Where the asymmetry is near 1, Vzz's sign and axis say little.", "The remaining notes are on the crystal's structure and ground state.", "The magnetic order is undecided, since the lowest states are too close to rank with confidence."]}, "run_times": {"this_property": ["r²SCAN single point with electric field gradients (28 atoms, 96 k-points, spin-polarised): 2.0 min on 16 vCPUs (AMD EPYC).", "r²SCAN single point (28 atoms, 96 k-points, spin-polarised): 1.8 min on 16 vCPUs (AMD EPYC).", "Together these used 61 vCPU-minutes."]}}